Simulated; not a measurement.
{"formula": "PdSiTe3", "space_group": "C2/m", "property": "large polarons", "method": {"name": "r²SCAN+rVV10, by Fröhlich's model and Feynman's solution of it, from the band masses, the Born charges and the vibrations at Γ, with the response to a field in r²SCAN", "program": "dft", "known_error": "In our tests on six simple semiconductors and halides, the electrons' coupling lay within 20% of the value that follows from measurements in five (listed by Devreese, arXiv:cond-mat/0004497) and was half of it in CuCl (whose measured phonon we took from memory), and holes, edges of d or f bands and compounds of Pb, Bi or Po weren't tested."}, "notes": ["Spin–orbit coupling is left out. Where an edge is made of the levels of Te, other than s levels, it can change that carrier's mass severalfold, and the other values change with the mass.", "Masses are in electron masses, at the polar phonons' energy from each band edge, and α is the Fröhlich coupling. The model leaves out short-range forces, which can trap a carrier whatever its α.", "Here k is in the reciprocal vectors of the cell that is given.", "The remaining notes are on the crystal's structure and ground state.", "Without spin–orbit coupling, a narrow gap in r²SCAN+rVV10 of a compound of Sb, Te, Hg or Tl can be too wide as well as too narrow."], "caution": "Some of these results are doubtful; see the notes after them.", "values": {"electron_frohlich_coupling": 0.067, "electron_polaron_binding_meV": 1.9, "electron_polaron_mass_m_e": 0.3, "hole_frohlich_coupling": 0.133, "hole_polaron_binding_meV": 3.7, "hole_polaron_mass_m_e": 0.99, "mean_longitudinal_polar_phonon_meV": 28}, "structure": {"cell": {"a": 15.757, "b": 3.89, "c": 10.029, "beta": 104.39}, "sites": [["Pd", "4i", 0.1143, 0, 0.4699], ["Si", "4i", 0.4118, 0, 0.1977], ["Te", "4i", 0.131, 0, 0.9677], ["Te", "4i", 0.3143, 0, 0.3628], ["Te", "4i", 0.424, 0, 0.7095]], "relaxed_in": "r²SCAN+rVV10", "starting_structure": "a guess, made by putting other elements into a structure that a learned potential had relaxed, and scaling its cell"}, "ground_state": {"method": "r²SCAN+rVV10", "program": "dft", "energy_above_hull_meV_per_atom": 75, "magnetic_order": "none"}, "notes_on_the_results": {"notes": ["ε∞ is 11.28 and ε₀ is 12.0, and 1/ε∞ − 1/ε₀, as a mean over directions, is 0.00489. The longitudinal polar modes that screen most lie between 10 and 48 meV. One mean stands for them only roughly.", "Electrons, at a point near k = (0, 0.22, 0.5): the conductivity mass is 0.30, and α uses ⟨√m⟩² = 0.33. Summed over the polar modes, α is 0.07, and with a mean phonon of 28 meV the length √(ħ/2mω) is 20.4 Å. The polaron is bound by 1.9 meV, and its mass is 0.30. With the band's anisotropy, the coupling is taken to add to the polaron's mass as α = 0.07 would in a round band. By direction and band, the masses run from about 0.21 to 0.97 or more, so one mass stands for them only roughly. Another valley at a point near k = (0.19, 0, 0.47), 0.09 eV further from the gap, is left out.", "Holes, at the zone-boundary point k = (0, 0, 0.5): the conductivity mass is 0.96, and α uses ⟨√m⟩² = 1.2. Summed over the polar modes, α is 0.13, and with a mean phonon of 28 meV the length √(ħ/2mω) is 10.6 Å. The polaron is bound by 3.7 meV, and its mass is 0.99. With the band's anisotropy, the coupling is taken to add to the polaron's mass as α = 0.16 would in a round band. By direction and band, the masses run from about 0.39 to 2.8 or more, so one mass stands for them only roughly. Another valley at Γ, 0.09 eV further from the gap, is left out.", "With so narrow a calculated gap, ε∞ and a light band's mass can be far off, and the polarons' values with them.", "The remaining notes are on the crystal's structure and ground state.", "The crystal's relaxation moved far from the starting structure."]}, "run_times": {"this_property": ["r²SCAN+rVV10 finite-difference Γ-point phonons with their ground state (10 atoms, 96 k-points): 2.7 min on 16 vCPUs (Intel Xeon).", "r²SCAN DFPT permittivity and Born charges with their ground state (10 atoms, 96 k-points, further k-points of its own for the field's response): 1.9 min on 16 vCPUs (Intel Xeon).", "r²SCAN+rVV10 single point with band energies, 5 runs (10 atoms, 96 k-points): from 8 s (bands at 24 k-points) to 25 s (bands at 197 k-points) on 16 vCPUs (Intel Xeon), summing to 78 s.", "r²SCAN+rVV10 single point with band energies, 4 runs (10 atoms, 96 k-points): from 18 s (bands at 1 k-point) to 23 s (bands at 5 k-points) on 4 vCPUs (Intel Xeon), summing to 81 s.", "Together these used 1.7 vCPU-hours."]}}